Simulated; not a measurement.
{"formula": "KMoSbO5", "space_group": "P2_1/c", "property": "electric field gradients and quadrupole couplings", "method": {"name": "r²SCAN", "program": "dft", "known_error": "In our tests on 74 crystals, 83 quadrupole couplings of various elements lay typically 10% from the measured ones, and within 25% four times in five, though small ones can be far off."}, "notes": ["The gradients are for atoms at rest. Vzz is the tensor's principal value of largest size. A coupling is the size of eQVzz/h, for the isotope's tabulated quadrupole moment Q (Stone, IAEA, INDC(NDS)-0833, 2021). A site's number counts its element's sites in the structure's order.", "Spin–orbit coupling is left out, which can move the gradients at and beside Sb. In our tests it moved some heavy elements' by next to nothing, and Bi's in Bi₂Se₃ by over half.", "The remaining notes are on the crystal's structure and ground state.", "In a wide-gap oxide of Ti, V, Nb, Ta, Mo or W, the gap in r²SCAN is typically 0 to 15% below the measured edge of absorption, by our tests."], "caution": "Some of these results are doubtful; see the notes after them.", "structure": {"cell": {"a": 9.209, "b": 11.311, "c": 5.721, "beta": 107.58}, "sites": [["K", "4e", 0.1108, 0.1463, 0.0437], ["Mo", "4e", 0.2128, 0.5885, 0.0679], ["Sb", "4e", 0.4655, 0.1645, 0.7849], ["O", "4e", 0.0592, 0.6507, 0.14], ["O", "4e", 0.1643, 0.5685, 0.7532], ["O", "4e", 0.2622, 0.0537, 0.7179], ["O", "4e", 0.3577, 0.2385, 0.4668], ["O", "4e", 0.3796, 0.6805, 0.1668]], "relaxed_in": "r²SCAN", "starting_structure": "a calculated one from the Materials Project"}, "values": {"sites": {"K": {"Vzz_1e21_V_per_m2": -1.64, "asymmetry": 0.84, "isotope": "39K", "quadrupole_coupling_size_MHz": 2.39, "highest_NQR_line_MHz": 1.33}, "Mo": {"Vzz_1e21_V_per_m2": -2.66, "asymmetry": 0.79, "isotope": "95Mo", "quadrupole_coupling_size_MHz": 1.41, "highest_NQR_line_MHz": 0.387}, "Sb": {"Vzz_1e21_V_per_m2": -38.7, "asymmetry": 0.58, "Vzz_axis": "at 44° to its shortest bond (to O)", "isotope": "121Sb", "quadrupole_coupling_size_MHz": 508, "highest_NQR_line_MHz": 144}, "O1": {"Vzz_1e21_V_per_m2": -1.68, "asymmetry": 0.36, "isotope": "17O", "quadrupole_coupling_size_MHz": 1.04, "highest_NQR_line_MHz": 0.305}, "O2": {"Vzz_1e21_V_per_m2": -1.81, "asymmetry": 0.08, "isotope": "17O", "quadrupole_coupling_size_MHz": 1.12, "highest_NQR_line_MHz": 0.336}, "O3": {"Vzz_1e21_V_per_m2": 5.09, "asymmetry": 0.34, "isotope": "17O", "quadrupole_coupling_size_MHz": 3.15, "highest_NQR_line_MHz": 0.925}, "O4": {"Vzz_1e21_V_per_m2": 9.52, "asymmetry": 0.75, "isotope": "17O", "quadrupole_coupling_size_MHz": 5.89, "highest_NQR_line_MHz": 1.63}, "O5": {"Vzz_1e21_V_per_m2": 4.83, "asymmetry": 0.51, "isotope": "17O", "quadrupole_coupling_size_MHz": 2.99, "highest_NQR_line_MHz": 0.858}}}, "ground_state": {"method": "r²SCAN", "program": "dft", "energy_above_hull_meV_per_atom": 0, "magnetic_order": "none"}, "notes_on_the_results": {"notes": ["By Löwdin's projections, Sb's p orbital along the axis of Vzz holds 0.84 electrons, and the two across it 0.51 each on average. These counts move charge from anions to cations, so they compare only between sites with like neighbours, and to about 0.03 electron. In our tests such counts followed large changes of a gradient, but not always those of about 10%.", "Where the asymmetry is near 1, Vzz's sign and axis say little."]}, "run_times": {"this_property": ["r²SCAN single point with electric field gradients (32 atoms, 72 k-points): 23 s on 16 vCPUs (AMD EPYC).", "r²SCAN single point (32 atoms, 72 k-points): 24 s on 16 vCPUs (AMD EPYC).", "Together these used 13 vCPU-minutes."]}}